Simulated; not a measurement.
{"subject": "Ge with Bi on 1.56% of the Ge sites (6.8×10²⁰ cm⁻³)", "series": ["Dopants on 1.56% of the Ge sites of Ge (6.8×10²⁰ cm⁻³)", "Bi in Ge"], "host": {"name": "Ge", "space_group": "Fd-3m", "conventional_vectors_ang": {"a": [5.676, 0.0, 0.0], "b": [0.0, 5.676, 0.0], "c": [0.0, 0.0, 5.676]}, "about": "Its lattice was relaxed beforehand in our DFT code, with r²SCAN. Its conduction edge is taken at L, whose valleys hold nearly all of its electrons, though at this lattice most of these methods put the valley at Γ a little lower.", "conduction_edge_at": "L", "valence_edge_at": "Γ"}, "cell": {"about": "One neutral dopant in a periodic cell with the undoped lattice, so the dopants form an ordered array, all of them substitutional, with no pairs, clusters or compensating defects. It doesn't show whether so much can be dissolved, or how much of it would be active in a real sample. In particular, one neutral dopant can't form a negative DX centre by taking another's electron.", "formula": "Ge63Bi", "nearest_dopants_apart_ang": 11.4, "vectors_ang": [[11.353, 0.0, 0.0], [0.0, 11.353, 0.0], [0.0, 0.0, 11.353]]}, "structure": {"method": "r²SCAN in VASP 6.6.1 (our patched build), on a k-mesh of 3×3×3, through Γ, with our own optimiser. PBEsol first relaxed 6 starts with no symmetry in a cell of 64 atoms: the dopant on its site, with its neighbours moved out or in, with a bond broken in either of two ways, and shaken. r²SCAN then relaxed the lowest few there, each with the symmetry that it nearly had, and the best once more with no symmetry and a bond stretched. A form with less symmetry is taken only if it's lower by about 0.03 eV. In r²SCAN, a dopant whose valence differs from the replaced atom's began with a moment, and unless one is given lost it, or was lower without it. A hybrid's own relaxation, which wasn't run, might trap a carrier that this leaves free.", "site": "Ge site, beside 4 Ge", "point_group": "-43m", "keeps_the_site's_symmetry": true, "dopant's_move_ang": 0.0, "bonds_ang": ["Ge 2.692", "Ge 2.692", "Ge 2.692", "Ge 2.692"], "the_replaced_atom's_bonds_ang": ["Ge 2.458", "Ge 2.458", "Ge 2.458", "Ge 2.458"], "atoms_near_the_dopant_ang": ["Bi 0.000 0.000 0.000", "Ge -1.554 -1.554 -1.554", "Ge -1.554 1.554 1.554", "Ge 1.554 -1.554 1.554", "Ge 1.554 1.554 -1.554", "Ge 0.013 2.876 2.876", "Ge -0.013 2.876 -2.876", "Ge -0.013 -2.876 2.876", "Ge 0.013 -2.876 -2.876", "Ge 2.876 0.013 2.876", "Ge 2.876 -0.013 -2.876", "Ge 2.876 2.876 0.013", "Ge 2.876 -2.876 -0.013", "Ge -2.876 -0.013 2.876", "Ge -2.876 0.013 -2.876", "Ge -2.876 2.876 -0.013", "Ge -2.876 -2.876 0.013"]}, "lattice_strain": {"method": "r²SCAN in VASP 6.6.1 (our patched build): the doped cell's stress, less the undoped cell's and corrected for the plane waves' cutoff and the forces left on its atoms, over the host's stiffness. This is the strain that would free the cell, to first order, averaged over the dopant's orientations. It includes the free carriers' own effect. The bands below are at the undoped lattice, and the gap's further change is the undoped host's under this strain, in r²SCAN.", "known_error": "Against measured lattices, for 17 dopants in Si, Ge, diamond, GaAs, GaSb and two oxides, the median error in the strain over the dopants' density was 0.25 Å³, or 9%, with every sign right, which passed our check. In those oxides, Nb's in SrTiO₃ was 1% too large, and Sn's in In₂O₃ 37% too small. It has no layered host. ", "mean_linear_strain_percent": 0.528, "linear_strain_over_the_dopants'_density_ang3": 7.73, "gap's_further_change_eV": -0.054}, "bands": {"method": "Each method is a self-consistent run in VASP 6.6.1 (our patched build) on the structure above, with a Gaussian smearing of 0.08 eV and no spin–orbit coupling. Our own script unfolds its orbitals by projecting them on the host's Bloch states. A doped cell's band edge is where most of the weight of the host's edge state has gone, so the dopant's own states may lie in the gap beyond it. Where the dopant splits degenerate states, an edge or valley is the mean of those that fold onto one k-point of the cell. Changes are from the same cell with no dopant, and an edge's own shift is against the mean potential at the cores of the host's atoms beyond the dopant's neighbours. A share on an atom is that of the weight within all the atoms' spheres. Carriers count as free where over half of their orbital (or 35%, if that gives a whole number of them) lies on the host's few states nearest the edge, or nearly all on its nearest dozen, and the edge itself holds some. Two filled orbitals that share one such state evenly count as one. The plane waves reach 330 eV, with the PAW files Bi_d_GW and Ge_GW. The undoped host's Fermi surface for that many carriers comes from fine k-meshes of its primitive cell, in the same method, at 0 K, and gives the rigid bands' values. The unfolded band's shift and slope at 4 pairs of k-points then give the values with the dopant, and those with the same carriers in a uniform background in its place. Those points lie away from the array's Bragg planes, on HSE06's surface for the nearest of 0.5, 1, 2 or 3 carriers in the cell. An ordered array also slows an orbital just by mixing in the host's states that it folds nearby, as a random alloy wouldn't. So the slope is divided by that which the same mixture of up to 14 of the nearest would have in the rigid bands. The Fermi level and the edges keep the array's repulsion between those states, except among nearly level ones, whose mean is taken. The optical mass is ne²/ε₀ωp², with ωp unscreened, so a measured plasma edge lies lower by about √ε∞. It has no enhancement by phonons. None of these functionals has the carriers' dynamical screening, which narrows a real doped crystal's gap, and only the hybrid has part of their exchange. The absorption edge is the lowest vertical transition that the carriers don't block, whether or not it's allowed, with no excitons or band tails. The band that holds no carriers is taken to shift as its edge does. The array folds host states near the conduction edge onto each other, and the dopant's self-consistent potential mixes them. The scattering potential is the root-mean-square matrix element between those that first become nearly level, about 0.02 eV from the edge and 0.96 Å⁻¹ apart, times the cell's volume. Where a second band is nearly level at the same wavevector, the mean includes the element with it too, which may be zero by symmetry. In the Born approximation the rate of scattering between them goes as its square. It isn't a mobility, and says nothing of scattering between other states. It's left out where the dopant mixes them strongly with further levels.", "known_error": "The masses missed our check against measured plasma energies: for 10 pairs of host and dopant, HSE06's median error was 32%, and the meta-GGAs' 19 to 34%. In HSE06, Mo in In₂O₃ got no mass, and counts as a miss. P in Ge was within 1%, Sn in In₂O₃ about 10% too light, C in GaAs 45% too heavy, and Nb in SrTiO₃ 65% too light. Two labs' masses for Al in ZnO themselves differ by a factor of 1.8. The rise of the absorption edge, or of the Fermi level over the valence edge, missed our check: for 10 donors in oxides and GaN, HSE06's was always above the measured one, by a median of 0.24 eV, or 82%, and the meta-GGAs' by 0.23 to 0.29 eV. It had the right order in 39 of the 41 pairs of one lab's samples that differ by over 0.05 eV. The gap's narrowing by carriers missed our check: for Si in β-Ga₂O₃ and Zn in GaAs, HSE06 gave only about 12% of that inferred from measurements, and the meta-GGAs about 5%. In our tests on F in ZnO and Al in Si, a cutoff of 620 eV with finer grids moved the meta-GGAs' change of gap, Fermi level and mass by at most 1%. For Al in 54 atoms of Si, a finer k-mesh moved HSE06's by 3%, 1% and under 1%. The array's shape matters. For 147 dopants in two shapes of cell, scaled to one concentration, r²SCAN's change of gap differed by a median of 0.012 eV (28% of it), and for one in ten by over 0.04 eV, or more than its own size. Between two shapes of cell, for 120 donors and acceptors in r²SCAN, the dopant's effect on the Fermi level differed by a median of 0.006 eV (2% of its depth), and for one in ten by over 0.04 eV (9%). Its effect on the mass differed by under 4% of the mass for nine in ten. ", "HSE06, a screened hybrid": {"k_mesh": "2×2×2, shifted off Γ", "spin": "It was run without spin.", "outcome": "Each dopant gives 1 free electron to the host's conduction band, or 6.8×10²⁰ cm⁻³.", "undoped_gap_eV": 0.734, "gap_change_eV": -0.059, "conduction_edge": {"shift_eV": -0.1, "weight_kept_percent": 95, "on_the_dopant_percent": 2.8, "split_between": [{"shift_eV": -0.265, "weight_percent": 20}, {"shift_eV": -0.055, "weight_percent": 74}]}, "valence_edge": {"shift_eV": -0.041, "weight_kept_percent": 99, "on_the_dopant_percent": 2.2}, "next_valleys": [{"band": "conduction", "at": "Γ", "from_the_edge_when_undoped_eV": -0.042, "change_eV": 0.028}, {"band": "conduction", "at": "0.81 of the way from Γ to X", "from_the_edge_when_undoped_eV": 0.322, "change_eV": 0.006}], "free_electrons": {"with_the_dopant": {"fermi_level_above_the_conduction_edge_eV": 0.399, "fermi_level_above_the_valence_edge_eV": 1.075, "absorption_edge's_rise_eV": 0.391, "optical_mass_in_electron_masses": 0.169, "unscreened_plasma_energy_eV": 2.36}, "undoped_in_a_uniform_background": {"gap_change_eV": -0.028, "fermi_level_above_the_conduction_edge_eV": 0.406, "absorption_edge's_rise_eV": 0.428, "optical_mass_in_electron_masses": 0.164, "unscreened_plasma_energy_eV": 2.39}, "undoped_with_rigid_bands": {"fermi_level_above_the_conduction_edge_eV": 0.401, "absorption_edge's_rise_eV": 0.451, "optical_mass_in_electron_masses": 0.166, "unscreened_plasma_energy_eV": 2.38, "states_at_the_fermi_level_per_eV_cm3": 4.5e+21}}, "band_at_the_fermi_surface": {"slope_over_the_undoped_band's": 0.98, "at_each_pair_of_k_points": [0.91, 0.99, 0.99, 0.99], "with_only_the_seven_nearest_put_down_to_the_array": 0.97, "with_the_array's_own_slowing": 0.95, "weight_kept_percent": 91, "on_the_dopant_percent": 6.8, "mostly_in_its_shell": "s", "on_the_replaced_atom_when_undoped_percent": 1.6}, "scattering_potential_for_electrons_eV_ang3": 26.0, "notes": ["In this method the undoped conduction band has another state 0.03 eV further into the gap than the edge that is followed, and so a narrower gap than is given."]}, "r²SCAN, a meta-GGA": {"k_mesh": "6×6×6, shifted off Γ", "spin": "It was run without spin.", "outcome": "Each dopant gives 1 free electron to the host's conduction band, or 6.8×10²⁰ cm⁻³.", "undoped_gap_eV": 0.448, "gap_change_eV": -0.036, "conduction_edge": {"shift_eV": -0.074, "weight_kept_percent": 96, "on_the_dopant_percent": 2.6, "split_between": [{"shift_eV": -0.224, "weight_percent": 20}, {"shift_eV": -0.033, "weight_percent": 74}]}, "valence_edge": {"shift_eV": -0.038, "weight_kept_percent": 99, "on_the_dopant_percent": 2.3}, "next_valleys": [{"band": "conduction", "at": "Γ", "from_the_edge_when_undoped_eV": -0.062, "change_eV": 0.019}, {"band": "conduction", "at": "0.81 of the way from Γ to X", "from_the_edge_when_undoped_eV": 0.346, "change_eV": -0.006}], "free_electrons": {"with_the_dopant": {"fermi_level_above_the_conduction_edge_eV": 0.404, "fermi_level_above_the_valence_edge_eV": 0.817, "absorption_edge's_rise_eV": 0.444, "optical_mass_in_electron_masses": 0.17, "unscreened_plasma_energy_eV": 2.35}, "undoped_in_a_uniform_background": {"gap_change_eV": -0.007, "fermi_level_above_the_conduction_edge_eV": 0.41, "absorption_edge's_rise_eV": 0.479, "optical_mass_in_electron_masses": 0.166, "unscreened_plasma_energy_eV": 2.38}, "undoped_with_rigid_bands": {"fermi_level_above_the_conduction_edge_eV": 0.409, "absorption_edge's_rise_eV": 0.485, "optical_mass_in_electron_masses": 0.166, "unscreened_plasma_energy_eV": 2.38, "states_at_the_fermi_level_per_eV_cm3": 4.4e+21}, "rigid_bands'_change_with_spin_orbit_coupling": {"fermi_level's_depth_eV": 0.0, "optical_mass_percent": 0}}, "band_at_the_fermi_surface": {"slope_over_the_undoped_band's": 0.98, "at_each_pair_of_k_points": [0.87, 0.99, 0.98, 0.98], "with_only_the_seven_nearest_put_down_to_the_array": 0.97, "with_the_array's_own_slowing": 0.94, "weight_kept_percent": 91, "on_the_dopant_percent": 6.3, "mostly_in_its_shell": "s", "on_the_replaced_atom_when_undoped_percent": 1.6}, "scattering_potential_for_electrons_eV_ang3": 22.0, "notes": ["In this method the undoped conduction band has another state 0.06 eV further into the gap than the edge that is followed, and so a narrower gap than is given."]}, "TASK, a meta-GGA made for band gaps": {"k_mesh": "6×6×6, shifted off Γ", "spin": "It was run without spin.", "outcome": "Each dopant gives 1 free electron to the host's conduction band, or 6.8×10²⁰ cm⁻³.", "undoped_gap_eV": 0.785, "gap_change_eV": -0.053, "conduction_edge": {"shift_eV": -0.091, "weight_kept_percent": 95, "on_the_dopant_percent": 2.7, "split_between": [{"shift_eV": -0.288, "weight_percent": 19}, {"shift_eV": -0.039, "weight_percent": 74}]}, "valence_edge": {"shift_eV": -0.038, "weight_kept_percent": 99, "on_the_dopant_percent": 2.3}, "next_valleys": [{"band": "conduction", "at": "Γ", "from_the_edge_when_undoped_eV": -0.077, "change_eV": 0.024}, {"band": "conduction", "at": "0.81 of the way from Γ to X", "from_the_edge_when_undoped_eV": 0.439, "change_eV": -0.021}], "free_electrons": {"with_the_dopant": {"fermi_level_above_the_conduction_edge_eV": 0.406, "fermi_level_above_the_valence_edge_eV": 1.139, "absorption_edge's_rise_eV": 0.452, "optical_mass_in_electron_masses": 0.174, "unscreened_plasma_energy_eV": 2.33}, "undoped_in_a_uniform_background": {"gap_change_eV": -0.012, "fermi_level_above_the_conduction_edge_eV": 0.419, "absorption_edge's_rise_eV": 0.506, "optical_mass_in_electron_masses": 0.165, "unscreened_plasma_energy_eV": 2.39}, "undoped_with_rigid_bands": {"fermi_level_above_the_conduction_edge_eV": 0.418, "absorption_edge's_rise_eV": 0.516, "optical_mass_in_electron_masses": 0.165, "unscreened_plasma_energy_eV": 2.39, "states_at_the_fermi_level_per_eV_cm3": 3e+21}}, "band_at_the_fermi_surface": {"slope_over_the_undoped_band's": 0.95, "at_each_pair_of_k_points": [0.8, 0.97, 0.97, 0.96], "with_only_the_seven_nearest_put_down_to_the_array": 0.94, "with_the_array's_own_slowing": 0.9, "weight_kept_percent": 87, "on_the_dopant_percent": 7.3, "mostly_in_its_shell": "s", "on_the_replaced_atom_when_undoped_percent": 1.6}, "scattering_potential_for_electrons_eV_ang3": 31.0, "notes": ["In this method the undoped conduction band has another state 0.08 eV further into the gap than the edge that is followed, and so a narrower gap than is given."]}, "LAK, a meta-GGA made for gaps and bonding": {"k_mesh": "6×6×6, shifted off Γ", "spin": "It was run without spin.", "outcome": "Each dopant gives 1 free electron to the host's conduction band, or 6.8×10²⁰ cm⁻³.", "undoped_gap_eV": 0.754, "gap_change_eV": -0.05, "conduction_edge": {"shift_eV": -0.082, "weight_kept_percent": 95, "on_the_dopant_percent": 2.8, "split_between": [{"shift_eV": -0.267, "weight_percent": 19}, {"shift_eV": -0.034, "weight_percent": 75}]}, "valence_edge": {"shift_eV": -0.032, "weight_kept_percent": 99, "on_the_dopant_percent": 2.3}, "next_valleys": [{"band": "conduction", "at": "Γ", "from_the_edge_when_undoped_eV": 0.032, "change_eV": 0.012}, {"band": "conduction", "at": "0.81 of the way from Γ to X", "from_the_edge_when_undoped_eV": 0.301, "change_eV": -0.002}], "free_electrons": {"with_the_dopant": {"fermi_level_above_the_conduction_edge_eV": 0.36, "fermi_level_above_the_valence_edge_eV": 1.064, "absorption_edge's_rise_eV": 0.29, "optical_mass_in_electron_masses": 0.188, "unscreened_plasma_energy_eV": 2.24}, "undoped_in_a_uniform_background": {"gap_change_eV": -0.007, "fermi_level_above_the_conduction_edge_eV": 0.374, "absorption_edge's_rise_eV": 0.346, "optical_mass_in_electron_masses": 0.178, "unscreened_plasma_energy_eV": 2.3}, "undoped_with_rigid_bands": {"fermi_level_above_the_conduction_edge_eV": 0.374, "absorption_edge's_rise_eV": 0.354, "optical_mass_in_electron_masses": 0.178, "unscreened_plasma_energy_eV": 2.3, "states_at_the_fermi_level_per_eV_cm3": 4.8e+21}}, "band_at_the_fermi_surface": {"slope_over_the_undoped_band's": 0.95, "at_each_pair_of_k_points": [0.86, 0.96, 0.96, 0.96], "with_only_the_seven_nearest_put_down_to_the_array": 0.93, "with_the_array's_own_slowing": 0.89, "weight_kept_percent": 86, "on_the_dopant_percent": 7.8, "mostly_in_its_shell": "s", "on_the_replaced_atom_when_undoped_percent": 1.6}, "scattering_potential_for_electrons_eV_ang3": 36.0}, "agreement": "The methods agree on the number of free carriers. At the undoped lattice the gap narrows in HSE06, r²SCAN, TASK and LAK. Against the rigid bands', the optical mass changes by no more than 8% in HSE06, r²SCAN, TASK and LAK."}, "run_times": ["PBEsol relaxation of a doped cell in VASP, 6 runs (64 atoms): 152 to 335 s each on 8 vCPUs (AMD EPYC, Intel Xeon).", "r²SCAN relaxation of a doped cell in VASP (64 atoms): 499 s on 16 vCPUs (AMD EPYC).", "r²SCAN relaxation of a doped cell in VASP (64 atoms): 1,067 s on 32 vCPUs (Intel Xeon).", "r²SCAN bands of the doped cell in VASP (64 atoms): 355 s on 32 vCPUs (AMD EPYC).", "r²SCAN stress of the doped cell in VASP (64 atoms): 766 s on 16 vCPUs (AMD EPYC).", "r²SCAN stress of the undoped cell in VASP (64 atoms): 479 s on 16 vCPUs (AMD EPYC).", "r²SCAN bands of the undoped cell in VASP (64 atoms): 293 s on 32 vCPUs (AMD EPYC).", "r²SCAN bands of the undoped cell with carriers in a uniform background in VASP (64 atoms): 430 s on 32 vCPUs (AMD EPYC).", "TASK bands of the doped cell in VASP (64 atoms): 326 s on 32 vCPUs (AMD EPYC).", "TASK bands of the undoped cell in VASP (64 atoms): 286 s on 32 vCPUs (AMD EPYC).", "TASK bands of the undoped cell with carriers in a uniform background in VASP (64 atoms): 269 s on 32 vCPUs (AMD EPYC).", "LAK bands of the doped cell in VASP (64 atoms): 414 s on 32 vCPUs (AMD EPYC).", "LAK bands of the undoped cell in VASP (64 atoms): 278 s on 32 vCPUs (Intel Xeon).", "LAK bands of the undoped cell with carriers in a uniform background in VASP (64 atoms): 267 s on 32 vCPUs (Intel Xeon).", "HSE06 bands of the doped cell in VASP (64 atoms): 1,987 s on 32 vCPUs (AMD EPYC).", "HSE06 bands of the undoped cell in VASP (64 atoms): 974 s on 32 vCPUs (AMD EPYC).", "HSE06 bands of the undoped cell with carriers in a uniform background in VASP (64 atoms): 1,145 s on 32 vCPUs (AMD EPYC)."]}